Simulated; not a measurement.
{"formula": "Y2MgS4", "space_group": "Fd-3m", "property": "point defect", "of": {"defect": "Y on Mg's site"}, "method": {"name": "DD-RSH-CAM supercell at one k-point, with the atoms held where r²SCAN left them after a search in PBEsol, and corrected for its size", "program": "VASP 6.6.1, with our DFT code for the band gap and the permittivities, and pydefect 0.10.1 for the correction"}, "notes": ["Charges from +1 to −1 were calculated, in a supercell of 56 atoms whose images lie 11.1 Å apart. There, at one mean-value k-point, away from Γ, VASP relaxed nine defect structures with PBEsol, and then, with r²SCAN, the best at each charge that the defect held. A relaxation stops, often at its first step in the second functional, once it is predicted to gain under 4 meV more in the first or 8 meV in the second, and that gain is counted. One that runs out of steps may have up to 50 meV left. The size correction (after Kumagai and Oba) uses a static permittivity of 11.8.", "Only the nearest neighbours are listed, so longer bonds may be left out.", "A shallow level's depth isn't the hybrid's own, since the model takes its mass and permittivity from the study in r²SCAN.", "The remaining notes are on the crystal's structure and ground state.", "The gap in r²SCAN is typically 20 to 30% too narrow, by our tests."], "caution": "Some of these results are doubtful; see the notes after them.", "values": {"host_band_gap_eV": 3.45, "stable_charges": [1, 0], "further_charges_may_be_stable": true, "transition_levels": [{"charges": "+1/0", "above_valence_band_eV": 3.41, "below_conduction_band_eV": 0.04, "kind": "shallow donor"}]}, "structure": {"origin_choice": 2, "cell": {"a": 11.141}, "sites": [["Y", "16c", 0, 0, 0], ["Mg", "8b", 0.375, 0.375, 0.375], ["S", "32e", 0.2456, 0.2456, 0.2456]], "relaxed_in": "r²SCAN", "starting_structure": "a calculated one from the Materials Project"}, "ground_state": {"method": "r²SCAN", "program": "our DFT code", "energy_above_hull_meV_per_atom": 11, "magnetic_order": "none"}, "notes_on_the_results": {"notes": ["VASP then ran DD-RSH-CAM on two of the defect's structures and on the perfect cell, with the atoms held. Those are the states that were stable in r²SCAN or might become so, and the hybrid hasn't tested any other charge. The valence-band top is the perfect cell's highest level, moved by r²SCAN's step from its k-point to the true top, and the gap of 3.5 eV is DD-RSH-CAM's by our DFT code. DD-RSH-CAM's share of exact exchange falls from 100% at short range to 20% at long range, which is the inverse of the crystal's electronic permittivity, and is half way between at 0.4 Å.", "As the Fermi level rises through the gap, the defect's charge goes from +1 to 0. (+1/0) is shallow: no deeper state of its electron was found, and a hydrogen-like model with a calculated band mass of 0.46 free-electron masses binds it by roughly 0.045 eV. No negative state was found to be stable in the gap.", "Counting from the valence-band top, the study from r²SCAN's energies, in HSE06's gap of 2.8 eV, has (+1/0) shallow, about 0.045 eV from the conduction-band bottom by a hydrogen-like model.", "At a charge of +1, it has 4 S at 2.62 Å, where Mg had 4 S at 2.50 Å.", "In DD-RSH-CAM some of the charge is in a band at a charge of 0, so that state is left out.", "At a charge of −1 the extra electrons spread widely from each of the search's usual starting structures that settled in PBEsol, whose conduction band lies too low. So three distorted starting structures were relaxed again at a k-point where that band lies 0.67 eV higher. None gave a settled structure with those electrons localised in the gap. A DX centre isn't ruled out.", "These further numbers aren't settled. A state at a charge of 0 isn't counted, since some of the charge is in a band. If it is counted, then by DD-RSH-CAM's own states, at +1 and 0, (+1/0) lies 0.04 eV inside the conduction band. The energy of so spread an electron depends on the cell. At its one k-point, the perfect crystal's lowest empty level lies 0.46 eV above the conduction-band bottom, and the electron gains up to 0.33 eV by exchange with itself."], "on_the_method": {"known_error": "This sort of defect wasn't checked systematically, but donors' levels deeper than 0.1 eV were 0.4 eV from measured ones on average, and anion vacancies' 0.2 eV."}}, "run_times": {"this_property": ["Our DFT code, r²SCAN DFPT permittivity and Born charges with their ground state (14 atoms, 4×4×4 k-mesh, further k-points of its own for the field's response): 12 s on 16 vCPUs (AMD EPYC).", "Our DFT code, RPA@r²SCAN dielectric matrix at one q-point with its ground state (14 atoms, 1 k-point, 1,442 empty bands, 150 eV screening cutoff): 22 s on 16 vCPUs (Intel Xeon).", "Our DFT code, DD-RSH-CAM single point (14 atoms, 3×3×3 k-mesh): 25 s on 16 vCPUs (Intel Xeon).", "Our DFT code, r²SCAN single point (14 atoms, 3×3×3 k-mesh): 5 s on 4 vCPUs (Intel Xeon).", "Our DFT code, HSE06 single point (14 atoms, 3×3×3 k-mesh): 12 s on 16 vCPUs (AMD EPYC).", "Our DFT code, r²SCAN single point with band energies (14 atoms, 4×4×4 k-mesh, bands at 4 k-points): 7 s on 4 vCPUs (Intel Xeon).", "Our DFT code, r²SCAN DFPT Γ-point phonons, permittivity and Born charges with their ground state (14 atoms, 4×4×4 k-mesh, further k-points of its own for the field's response): 35 s on 16 vCPUs (AMD EPYC).", "pydefect, finite-size charge corrections, 9 runs: 2 to 4 s each on 4 vCPUs (AMD EPYC), summing to 27 s.", "Its runs, timed or not, include those on the perfect crystal, and the semilocal search for the defect's structures."]}}